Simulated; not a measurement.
{"formula": "NbMnRuAl", "space_group": "F-43m", "property": "magnetic moments under pressure", "method": {"name": "r²SCAN, from cells of slightly less and more volume with the shape and atoms relaxed, at 0 K", "program": "dft", "known_error": "In our tests of r²SCAN on three strongly magnetic metals, the net moment's fall with pressure was within 12% of the measured one in two of them, but three times too small in YFe₂, and in 29 crystals whose d ln m/d ln V was 1 or more, another meta-GGA found no magnetic order in half, and typically differed by a factor of two in the rest."}, "notes": ["The remaining notes are on the crystal's structure and ground state.", "r²SCAN can give a metal moments that are too large, or that the real one lacks, and can choose the wrong order."], "caution": "The crystal's structure or ground state is in some doubt; see the notes after the results.", "structure": {"cell": {"a": 6.183}, "sites": [["Nb", "4a", 0, 0, 0], ["Mn", "4c", 0.25, 0.25, 0.25], ["Ru", "4d", 0.75, 0.75, 0.75], ["Al", "4b", 0.5, 0.5, 0.5]], "relaxed_in": "r²SCAN", "starting_structure": "a calculated one from the Open Quantum Materials Database"}, "values": {"log_moment_slope_with_log_volume": 1.2, "hydrostatic_bulk_modulus_GPa": 162}, "ground_state": {"method": "r²SCAN", "program": "dft", "energy_above_hull_meV_per_atom": 63, "magnetic_order": "antiferromagnetic"}, "notes_on_the_results": {"notes": ["With 2% less and more volume (steps of 0.02 in ln V), and the shape and atoms relaxed, in the same magnetic order, the pressure changes by +3.33 and −3.15 GPa, which is a bulk modulus of 162 GPa.", "The integral of the spin density's size, which is 0.99 μB per atom, changes by −2.59% when squeezed and by +2.21% when stretched, so d ln m/d ln V is 1.20.", "The remaining notes are on the crystal's structure and ground state.", "In its magnetic order, a distortion strains the crystal by up to 0.8%, which is averaged out in the structure that is given."]}, "run_times": {"this_property": ["r²SCAN relaxation in a fixed cell, 5 runs (8 atoms, 720 k-points, spin-polarised, 1 step): 13 to 16 s each on 16 vCPUs, summing to 74 s."]}}